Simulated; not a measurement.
{"material": "amorphous Ge₃₅Sb₃₅Se₃₀", "family": "selector and phase-change alloys", "design": {"base": "Se", "second": "Ge", "second_percent": 35, "third": "Sb", "third_percent": 35, "fourth": null, "fourth_percent": 0}, "nominal_atomic_percent": {"Ge": 35.0, "Sb": 35.0, "Se": 30.0}, "method": "One cell of this glass, which learned potentials quenched from the melt and DFT then relaxed. One cell's values scatter about the glass's. The melts were cooled under a load, which was chosen to bring six trial glasses near their measured densities. So fast a quench leaves more disorder than a real glass has, and the composition may really crystallise or unmix. VASP then calculated the cells in r²SCAN+rVV10 at one k-point, without spin. A cell counts as relaxed if no force is over 0.15 eV/Å. A learned potential proposes how the ions follow a strain or a field, and directions in which it slides are pinned. That can leave one cell's modulus a fifth too high. The moduli are Voigt's averages, an upper bound. Neighbours are counted within 0.4 Å of the sum of their covalent radii but not across four-membered rings, and their means are over the atoms. The mean bond length averages each kind of bond's median. The formation energy is from the elements' crystals and molecules, whose runs had their own cutoff and k-meshes, with no correction. The electrons' responses are plain r²SCAN's. The spectrum is of independent electrons on a finer mesh, with the empty bands raised by HSE06's shift. Tauc's line is fitted where α is 100,000 to 400,000 per cm. The index is at 1550 nm, from that spectrum alone. The index leaves out the defects' absorption, below the Tauc gap or under 0.25 eV in r²SCAN. A nearly gapless cell's index can be a fifth from the others'.", "check_against_measurements": {"summary": "Against measurements on chalcogenide films and glasses, this method's mean error, and its root-mean-square error in a change, were: density 3% low and 4% (32 cases, and 1 with no value); Young's modulus 14% low and 20% (32 cases); index 7% high and 11% (18 cases); dielectric constant κ 4% high and 24% (8 cases, and 2 with no value); Tauc gap 22% low and 29% (27 cases). Over amorphous materials of all sorts, they were 1% high and 2% for 50 bond lengths, and 1% high and 13% for 53 coordination numbers. Between like materials the Tauc gap did no better than predicting no change. There were too few cases to judge dielectric constant κ. No formation energy or thermal conductivity was compared.", "properties": {"density": {"bar": "met", "least_change_taken_as_resolved": "10%"}, "Young's modulus": {"bar": "missed, with an error in a change of 20%, against a bar of 13% and 44% for predicting no change", "least_change_taken_as_resolved": "22%"}, "refractive index": {"bar": "missed, with an error in a change of 11%, against a bar of 3.5% and 22% for predicting no change", "least_change_taken_as_resolved": "13%"}, "mean bond length": {"bar": "missed, with an error in a change of 2.7% among films, against a bar of 2% and 22% for predicting no change", "least_change_taken_as_resolved": "4%"}, "mean coordination number": {"bar": "missed, with an error in a change of 13% (15% among films), against a bar of 10% and 69% for predicting no change", "least_change_taken_as_resolved": "17%"}}, "failed": {"Tauc gap, between like materials": "an error in a change of 29%, against a bar of 9% and 24% for predicting no change"}}, "doubts": ["Its gap in r²SCAN is under 0.25 eV on the spectrum's finer mesh, and defect levels often inflate such a cell's ε∞, which here is 20.0."], "atoms_in_the_cell": {"Ge": 34, "Sb": 34, "Se": 29}, "density_g_per_cm3": 5.339, "youngs_modulus_gpa": 34.865, "mean_coordination": 3.155, "mean_bond_length_angstrom": 2.608, "formation_energy_ev_per_atom": -0.005, "refractive_index": 4.668, "tauc_gap_ev": 0.548, "bulk_modulus_gpa": 25.152, "shear_modulus_gpa": 13.738, "electronic_dielectric_constant": 20.023, "hse06_gap_between_levels_at_gamma_ev": 0.517, "failures": [], "structure_from_the_learned_potential": {"cubic_cell_side_angstrom": 14.013, "positions_angstrom": {"Ge": [[2.963, 10.663, 5.344], [11.466, 5.716, 4.733], [10.451, 9.176, 11.04], [13.0, 3.41, 1.364], [0.365, 7.828, 6.326], [5.86, 8.234, 6.475], [13.213, 0.991, 4.593], [11.787, 6.192, 8.777], [2.553, 6.982, 7.39], [13.95, 9.767, 2.439], [8.817, 2.297, 0.491], [7.858, 6.363, 9.749], [0.712, 0.682, 6.642], [3.988, 5.289, 2.034], [0.7, 9.769, 4.8], [11.163, 7.856, 0.155], [6.603, 9.418, 4.364], [3.959, 5.286, 12.362], [1.488, 7.059, 9.687], [10.212, 6.753, 10.548], [12.616, 8.379, 8.032], [10.607, 1.109, 13.328], [1.631, 0.168, 1.883], [6.836, 7.567, 11.592], [2.631, 11.191, 11.065], [12.575, 7.762, 2.148], [2.632, 13.195, 5.825], [1.993, 0.286, 12.243], [7.657, 8.286, 8.203], [7.176, 13.762, 12.977], [9.059, 8.989, 0.703], [2.551, 11.786, 0.655], [5.579, 12.451, 11.584], [11.268, 3.846, 3.101]], "Sb": [[7.22, 3.074, 3.713], [11.902, 2.028, 8.348], [6.838, 2.393, 12.737], [0.403, 5.945, 2.547], [10.55, 13.757, 7.276], [7.115, 0.846, 9.297], [5.09, 5.864, 8.798], [13.927, 4.881, 9.588], [10.039, 5.261, 6.966], [2.262, 4.218, 0.134], [11.938, 12.638, 4.196], [8.299, 3.254, 10.395], [7.564, 7.606, 2.591], [3.96, 2.325, 5.48], [5.925, 13.549, 1.319], [0.801, 2.494, 3.079], [7.995, 0.769, 6.534], [8.285, 0.64, 2.519], [13.146, 4.47, 12.449], [8.404, 10.935, 8.684], [5.089, 7.571, 1.132], [9.473, 13.356, 9.926], [9.627, 12.642, 13.004], [13.784, 0.002, 9.115], [10.979, 2.518, 11.051], [6.371, 5.723, 13.397], [5.839, 5.816, 5.134], [8.984, 4.53, 1.914], [9.394, 11.459, 1.708], [11.294, 10.551, 8.874], [10.546, 5.577, 12.915], [6.921, 12.094, 6.502], [8.128, 9.787, 12.307], [2.768, 7.635, 11.974]], "Se": [[3.345, 5.709, 4.327], [12.511, 1.016, 0.641], [4.626, 10.612, 3.629], [5.698, 11.485, 9.447], [4.855, 8.266, 10.423], [9.088, 7.631, 6.401], [5.756, 3.963, 6.998], [4.021, 4.052, 10.328], [3.413, 0.033, 3.684], [13.425, 11.404, 5.961], [12.943, 11.855, 1.907], [8.476, 10.844, 4.797], [13.827, 5.693, 5.259], [11.146, 2.226, 4.894], [1.805, 9.473, 1.046], [0.888, 12.233, 12.743], [0.166, 9.043, 9.738], [11.066, 7.957, 3.961], [0.69, 6.372, 13.684], [3.138, 1.195, 0.084], [3.628, 13.639, 10.629], [3.732, 9.267, 7.249], [4.342, 10.824, 12.915], [6.82, 11.138, 1.388], [0.719, 1.731, 10.886], [5.279, 3.257, 1.953], [1.788, 2.831, 6.812], [4.468, 0.234, 6.992], [12.171, 9.406, 12.698]]}}, "structure_relaxed_by_dft": {"cubic_cell_side_angstrom": 14.041, "positions_angstrom": {"Ge": [[2.963, 10.652, 5.455], [11.465, 5.85, 4.721], [10.41, 9.166, 11.071], [13.111, 3.512, 1.373], [0.319, 7.863, 6.338], [5.87, 8.263, 6.545], [13.141, 1.01, 4.648], [11.791, 6.188, 8.757], [2.509, 6.959, 7.333], [0.062, 9.932, 2.465], [8.863, 2.305, 0.394], [7.899, 6.251, 9.71], [0.688, 0.633, 6.682], [3.949, 5.275, 2.071], [0.673, 9.835, 4.868], [11.245, 7.904, 0.167], [6.608, 9.373, 4.388], [3.92, 5.284, 12.391], [1.469, 7.066, 9.666], [10.258, 6.74, 10.565], [12.609, 8.397, 8.028], [10.657, 1.079, 13.28], [1.55, 0.071, 1.891], [6.892, 7.431, 11.622], [2.644, 11.136, 11.097], [12.69, 7.922, 2.165], [2.633, 13.176, 5.934], [2.011, 0.29, 12.274], [7.685, 8.308, 8.27], [7.184, 13.79, 12.943], [9.074, 8.951, 0.748], [2.823, 11.901, 0.71], [5.588, 12.37, 11.663], [11.352, 4.007, 3.059]], "Sb": [[7.266, 3.208, 3.592], [11.937, 1.979, 8.309], [6.845, 2.383, 12.681], [0.398, 5.99, 2.528], [10.539, 13.768, 7.158], [7.116, 0.72, 9.263], [5.014, 5.851, 8.817], [13.938, 4.88, 9.582], [9.968, 5.344, 6.943], [2.165, 4.253, 0.117], [11.874, 12.67, 4.319], [8.294, 3.16, 10.291], [7.668, 7.521, 2.628], [3.829, 2.323, 5.43], [5.95, 13.674, 1.314], [0.762, 2.423, 3.103], [7.971, 0.734, 6.441], [8.336, 0.726, 2.525], [13.222, 4.478, 12.459], [8.39, 10.955, 8.722], [5.188, 7.49, 1.163], [9.596, 13.437, 9.904], [9.619, 12.642, 12.96], [13.771, 14.013, 9.169], [11.02, 2.542, 11.036], [6.354, 5.609, 13.42], [5.849, 5.795, 5.232], [9.056, 4.596, 1.775], [9.387, 11.509, 1.688], [11.267, 10.549, 8.896], [10.623, 5.605, 12.942], [6.937, 12.075, 6.496], [8.055, 9.696, 12.383], [2.758, 7.647, 11.951]], "Se": [[3.357, 5.723, 4.399], [12.555, 1.069, 0.568], [4.625, 10.639, 3.737], [5.692, 11.492, 9.48], [4.917, 8.215, 10.453], [9.161, 7.784, 6.439], [5.789, 3.906, 7.025], [4.065, 3.993, 10.375], [3.331, 14.038, 3.758], [13.373, 11.426, 6.08], [13.179, 12.091, 2.093], [8.508, 10.801, 4.831], [13.832, 5.715, 5.276], [11.057, 2.311, 4.758], [1.974, 9.618, 1.148], [1.003, 12.255, 12.883], [0.146, 9.065, 9.715], [11.179, 8.149, 4.001], [0.617, 6.5, 13.633], [3.091, 1.309, 0.055], [3.652, 13.593, 10.685], [3.717, 9.252, 7.347], [4.393, 10.673, 12.887], [6.825, 11.233, 1.413], [0.737, 1.712, 10.882], [5.236, 3.198, 1.943], [1.75, 2.788, 6.913], [4.477, 0.281, 6.991], [12.117, 9.527, 12.73]]}}, "run_times": ["melt and quench on a learned NEP in LAMMPS, and an anneal on PET-MAD-S 1.6, 6 runs (97 to 103 atoms): 729 to 1,339 s each on 4 vCPUs (AMD EPYC, Intel Xeon).", "r²SCAN+rVV10 relaxation in VASP, 6 runs (97 to 103 atoms): 430 to 926 s each on 16 vCPUs (AMD EPYC, Intel Xeon).", "r²SCAN response to a field in VASP, with no result, 3 runs: 71 to 5,952 s each on 16 vCPUs (AMD EPYC, Intel Xeon).", "r²SCAN+rVV10 elastic constants in VASP, 6 runs (97 to 103 atoms): 696 to 1,145 s each on 16 vCPUs (AMD EPYC, Intel Xeon).", "HSE06 levels in VASP, 4 runs (97 to 103 atoms): 114 to 230 s each on 16 vCPUs (AMD EPYC, Intel Xeon).", "r²SCAN optical spectrum in VASP, 4 runs (97 to 103 atoms): 300 to 530 s each on 16 vCPUs (AMD EPYC, Intel Xeon).", "r²SCAN response to a field in VASP (97 atoms): 3,789 s on 16 vCPUs (AMD EPYC).", "r²SCAN+rVV10 force constants in VASP (97 atoms): 367 s on 16 vCPUs (Intel Xeon)."]}